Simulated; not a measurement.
{"formula": "Ag2Au3Ge", "space_group": "P2_1/m", "property": "plasma frequency and Fermi velocity", "method": {"name": "r²SCAN", "program": "The DFT code and BoltzTraP2 26.3.1", "known_error": "In our tests on 28 metals, its plasma frequencies missed the measured ones by 13% in the median and were mostly too high, most of all in the magnets Fe and FeSn, at 1.7 and 2.6 times the measured."}, "notes": ["BoltzTraP2 interpolated the bands from 5351 irreducible k-points. The sums over the Fermi surface are at 300 K, without spin–orbit coupling. The plasma frequency is Drude's, unscreened. All electrons are taken to have one mean free path λ, which isn't calculated. Correlations that make electrons heavier are left out."], "values": {"plasma_frequency_eV": 5.31, "rms_fermi_velocity_1e5_m_per_s": 8.97, "resistivity_times_mean_free_path_1e-16_ohm_m2": 16.6, "lowest_plasma_frequency_eV": 4.39, "highest_plasma_frequency_eV": 6.15, "resistivity_times_mean_free_path_along_best_axis_1e-16_ohm_m2": 12.9, "resistivity_times_mean_free_path_along_worst_axis_1e-16_ohm_m2": 22.8}, "structure": {"cell": {"a": 5.777, "b": 4.588, "c": 7.984, "beta": 90.89}, "sites": [["Ag", "2e", 0.1262, 0.25, 0.4406], ["Ag", "2e", 0.8732, 0.25, 0.1065], ["Au", "2e", 0.3616, 0.25, 0.0778], ["Au", "2e", 0.6248, 0.25, 0.4143], ["Au", "2e", 0.8784, 0.25, 0.7585], ["Ge", "2e", 0.4168, 0.25, 0.7513]], "relaxed_in": "r²SCAN", "starting_structure": "a calculated one from the Alexandria database"}, "ground_state": {"method": "r²SCAN", "program": "dft", "energy_above_hull_meV_per_atom": 78, "magnetic_order": "none"}, "notes_on_the_results": {"notes": ["The plasma frequency is 6.15 eV along b, 5.24 at 5° from c and 4.39 at 5° from the normal to the bc plane, with a root mean square of 5.31. On their own k-mesh, these sums have 0.24 states per eV and atom at the Fermi level.", "The resistivity times λ is 12.9 × 10⁻¹⁶ Ω m² along b, 16.8 at 9° from c and 22.8 at 9° from the normal to the bc plane, with a harmonic mean of 16.6."]}, "run_times": {"this_property": ["r²SCAN single point with band energies, 17 runs (12 atoms, 224 k-points): from 15 s (bands at 102 k-points) to 34 s (bands at 765 k-points) on 16 vCPUs (AMD EPYC), summing to 8.1 min.", "BoltzTraP2, band interpolation and Boltzmann transport, 4 runs (12 atoms, 6 bands): from 11 s (102 irreducible k-points) to 23 s (1,991 irreducible k-points) on 4 vCPUs (Intel Xeon), summing to 56 s.", "BoltzTraP2, band interpolation and Boltzmann transport (12 atoms, 6 bands, 5,351 irreducible k-points): 78 s on 32 vCPUs (AMD EPYC).", "Together these used 2.9 vCPU-hours."]}}